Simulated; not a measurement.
{"formula": "CaAu2SiTe4", "space_group": "I222", "property": "Bader charges", "method": {"name": "r²SCAN+rVV10, with Bader's analysis of the density", "program": "our DFT code", "known_error": "In our tests on over 100 crystals, our DFT code's and VASP's mean charges of an element differed by 0.01 e in the median, and by about 0.3 e at most, in perchlorates, where our DFT code's match a calculation with all the electrons."}, "notes": ["A Bader charge is not an oxidation state: in a salt it's usually smaller, and in an alloy it also counts how the atoms share the space.", "Our own script averages the atoms' charges, and gives any maximum of the density on a bond between two like atoms of a non-metal or metalloid to those atoms.", "The values leave out spin–orbit coupling.", "The remaining notes are on the crystal's structure and ground state.", "Without spin–orbit coupling, a narrow gap in r²SCAN+rVV10 of a compound of Sb, Te, Hg or Tl can be too wide as well as too narrow."], "structure": {"cell": {"a": 7.111, "b": 7.618, "c": 9.038}, "sites": [["Ca", "2a", 0, 0, 0], ["Au", "4h", 0.5, 0.3025, 0], ["Si", "2d", 0, 0.5, 0], ["Te", "8k", 0.2022, 0.31, 0.1677]], "relaxed_in": "r²SCAN+rVV10", "starting_structure": "a calculated one from the Alexandria database"}, "values": {"mean_charges_e": {"Ca": 1.51, "Au": -0.24, "Si": 0.79, "Te": -0.46}, "mean_basin_volumes_Å3": {"Ca": 16.6, "Au": 29.4, "Si": 16.1, "Te": 38.4}}, "ground_state": {"method": "r²SCAN+rVV10", "program": "our DFT code", "energy_above_hull_meV_per_atom": 96, "magnetic_order": "none"}, "run_times": {"this_property": ["Our DFT code, r²SCAN+rVV10 single point with Bader charges (8 atoms, 144 k-points): 38 s on 4 vCPUs (AMD EPYC)."]}}